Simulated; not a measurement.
{"formula": "TiMo5", "space_group": "C2/m", "property": "Bader charges", "method": {"name": "r²SCAN, with Bader's analysis of the density", "program": "our DFT code", "known_error": "In our tests on over 100 crystals, our DFT code's and VASP's mean charges of an element differed by 0.01 e in the median, and by about 0.3 e at most, in perchlorates, where our DFT code's match a calculation with all the electrons."}, "notes": ["A Bader charge is not an oxidation state: in a salt it's usually smaller, and in an alloy it also counts how the atoms share the space.", "Our own script averages the atoms' charges, and gives any maximum of the density on a bond between two like atoms of a non-metal or metalloid to those atoms.", "Electrons between the atoms, as in an electride, count as an atom's unless the density has a maximum there."], "values": {"mean_charges_e": {"Ti": 1.21, "Mo": -0.24}, "mean_basin_volumes_Å3": {"Ti": 9.8, "Mo": 16.7}}, "structure": {"cell": {"a": 9.446, "b": 4.453, "c": 5.432, "beta": 125.01}, "sites": [["Ti", "2a", 0, 0, 0], ["Mo", "2c", 0, 0, 0.5], ["Mo", "4i", 0.3295, 0, 0.6612], ["Mo", "4i", 0.3367, 0, 0.1649]], "relaxed_in": "r²SCAN", "starting_structure": "a calculated one from the Open Quantum Materials Database"}, "ground_state": {"method": "r²SCAN", "program": "our DFT code", "energy_above_hull_meV_per_atom": 2, "magnetic_order": "none"}, "run_times": {"this_property": ["Our DFT code, r²SCAN single point with Bader charges (6 atoms, 972 k-points): 40 s on 4 vCPUs (AMD EPYC)."]}}